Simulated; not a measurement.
{"formula": "Ti4TaCo5", "space_group": "P4/mmm", "property": "relaxed structure and formation energy", "method": {"name": "r²SCAN", "program": "dft", "known_error": "On magnetic metals in our tests, it missed measured formation enthalpies by 0.08 eV per atom and volumes by 2% on average. Its competing phases and elements may have used any of our builds. Put on one zero, their energies agreed within 0.13 meV per atom in nine of ten, but about one magnetic run in fifty ended in another state."}, "notes": ["A learned potential took the relaxation's first steps, and DFT finished it. No distortion of lower symmetry was looked for, except any that an order of spins or orbitals brings, so the crystal may be unstable against one.", "The values with spin–orbit coupling rest on a further run, with no atom moved and the spins started along c. All the others leave it out.", "The hull is built from a list of measured and predicted phases of these elements, in the same method. Most of those were relaxed by a learned potential and then loosely by DFT, which in a few left the potential's cell as it was.", "In our tests the cohesive energies of 22 transition metals missed by 0.4 eV per atom on average, and a compound carries its elements' errors in proportion.", "The states at the Fermi level are averaged over about 0.1 eV.", "A label such as Ti1 counts that element's sites, in the structure's order.", "The formation energy is relative to ω-Ti (lower in r²SCAN than its usual form), bcc Ta and ferromagnetic fcc Co (lower in r²SCAN than its usual form).", "Our list of phases has no other structure of this formula, so none was compared.", "r²SCAN puts the magnetic metals Cr, Fe and Co too low in energy beside many of their compounds, so one that has been made can seem unstable, most of all where that element is among its competing phases. In our tests, the formation energies of CoSb, Co₂P, Zr₂Co, HfCo₂, FeGe, FeSi and Cr₃Si lay about 0.1 to 0.2 eV per atom above measured ones, but those of Pt's alloys with Cr or Fe (CrPt₃, FePt, FePt₃ and Fe₃Pt) lay about as far below.", "r²SCAN can give a metal moments that are too large, or that the real one lacks, and can choose the wrong order."], "structure": {"cell": {"a": 3.005, "c": 15.039}, "sites": [["Ti", "2g", 0, 0, 0.2033], ["Ti", "2g", 0, 0, 0.401], ["Ta", "1a", 0, 0, 0], ["Co", "1d", 0.5, 0.5, 0.5], ["Co", "2h", 0.5, 0.5, 0.1052], ["Co", "2h", 0.5, 0.5, 0.3022]], "relaxed_in": "r²SCAN", "before_relaxation": {"source": "a calculated one from the Alexandria database", "space_group": "P4/mmm", "cell": {"a": 2.931, "c": 15.503}, "sites": [["Ti", "2g", 0, 0, 0.2049], ["Ti", "2g", 0, 0, 0.402], ["Ta", "1a", 0, 0, 0], ["Co", "1d", 0.5, 0.5, 0.5], ["Co", "2h", 0.5, 0.5, 0.1161], ["Co", "2h", 0.5, 0.5, 0.3039]]}}, "values": {"formation_energy_eV_per_atom": -0.364, "energy_above_hull_meV_per_atom": 4, "cohesive_energy_eV_per_atom": 5.4, "band_gap_eV": 0.0, "states_at_fermi_level_per_eV_per_atom": 0.61, "unenhanced_sommerfeld_coefficient_mJ_per_K2_per_mol_of_atoms": 1.44, "density_g_per_cm3": 8.16, "volume_Å3_per_atom": 13.58, "magnetic_order": "ferromagnetic", "kind_of_order_is_decided_in_this_method": true, "net_moment_μB_per_formula_unit": 5.48, "formation_energy_with_spin_orbit_eV_per_atom": -0.365, "band_gap_with_spin_orbit_eV": 0.0, "states_at_fermi_level_with_spin_orbit_per_eV_per_atom": 0.6, "dimensions_of_bonding": 3, "is_polar": false, "nearest_neighbours_Å": {"Ti–Co": 2.59, "Ta–Co": 2.65}, "neighbours": {"Ti1": "8 Co at 2.59 Å, 5 Ti (1 at 2.97 and 4 at 3.00 Å) and 1 Ta at 3.06 Å", "Ti2": "8 Co at 2.59 Å and 6 Ti (1 at 2.97, 1 at 2.98 and 4 at 3.00 Å)", "Ta": "8 Co at 2.65 Å, 4 Ta at 3.00 Å and 2 Ti at 3.06 Å", "Co1": "8 Ti at 2.59 Å and 6 Co (2 at 2.98 and 4 at 3.00 Å)", "Co2": "4 Ti at 2.59 Å, 4 Ta at 2.65 Å and 5 Co (1 at 2.96 and 4 at 3.00 Å)", "Co3": "8 Ti at 2.59 Å and 6 Co (1 at 2.96, 1 at 2.98 and 4 at 3.00 Å)"}, "lowest_mixture_of_other_formulas": [{"formula": "TiCo", "space_group": "Pm-3m", "share_of_atoms": 0.8, "formation_energy_eV_per_atom": -0.408, "structure_is_from": "the Materials Project"}, {"formula": "TaCo", "space_group": "Pm-3m", "share_of_atoms": 0.2, "formation_energy_eV_per_atom": -0.207, "structure_is_from": "the Materials Project"}], "energy_above_that_mixture_meV_per_atom": 4}, "run_times": {"relaxation_and_ground_state": ["The learned potential PET-OMat, first guess at the structure, which DFT may not use (10 atoms): 11 s on 4 vCPUs (AMD EPYC).", "r²SCAN single point, 10 runs (10 atoms): from 9 s (324 k-points, light settings) to 22 s (512 k-points, spin-polarised, light settings) on 4 vCPUs (AMD EPYC), summing to 2.7 min.", "r²SCAN single point, 25 runs (spin-polarised): from 12 s (20 atoms, 196 k-points, light settings) to 88 s (40 atoms, 168 k-points) on 16 vCPUs (AMD EPYC), summing to 9.8 min.", "r²SCAN relaxation, 7 runs (spin-polarised): from 12 s (10 atoms, 324 k-points, 6 steps) to 2.9 min (40 atoms, 168 k-points, 5 steps) on 16 vCPUs (AMD EPYC), summing to 7.4 min.", "r²SCAN single point with band energies (10 atoms, 676 k-points, bands at 169 k-points, spin-polarised): 20 s on 16 vCPUs (AMD EPYC).", "r²SCAN single point with density of states (10 atoms, 162 k-points, 1,296-point k-mesh for the density of states, spin-polarised): 13 s on 16 vCPUs (AMD EPYC).", "r²SCAN+SOC single point with density of states (10 atoms, 162 k-points, 1,296-point k-mesh for the density of states): 38 s on 16 vCPUs (AMD EPYC).", "Together these used 5.1 vCPU-hours."]}}